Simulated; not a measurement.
{"formula": "LaMnGeO5", "space_group": "P-1", "property": "magnetic ground state among collinear orders", "method": {"name": "r²SCAN+U (U = 1.7 eV on Mn)", "program": "dft", "known_error": "On oxides and halides with a U in our tests, it told rightly whether a magnet has a net moment or is an antiferromagnet in 158 of 184, missed measured ordered moments by 0.3 μB on average, and gave an order to 10 of 11 that really have none. Its competing phases and elements may have used one too. Put on one zero, their energies agreed within 0.13 meV per atom in nine of ten, but about one magnetic run in fifty ended in another state."}, "notes": ["The moments are spins alone, and a site's is that within a sphere whose radius is about 0.4 of its atom's shortest bond.", "A label such as Mn1 counts that element's sites, in the structure's order.", "In our tests on oxides, the gap in r²SCAN with a U missed measured ones by 0.5 eV on average, and was about as often too wide as too narrow."], "caution": "Some of these results are doubtful; see the notes after them.", "values": {"magnetic_order": "antiferromagnetic", "kind_of_order_is_decided_in_this_method": true, "net_moment_μB_per_formula_unit": 0.0, "site_moments_μB": {"Mn1": [3.32, -3.32], "Mn2": [3.31, -3.31], "O4": [0.04, -0.04]}, "list_of_orders": [{"order": "the ground state's order (spins opposed in none of the Mn1–Mn2 pairs at 3.50 Å, all of the Mn1–Mn1 pairs at 5.73 Å and none at 5.74 Å)", "energy_meV_per_magnetic_atom": -1.2}, {"order": "spins opposed in none of the Mn1–Mn2 pairs at 3.50 Å, all of the Mn1–Mn1 pairs at 5.73 Å and all at 5.74 Å", "energy_meV_per_magnetic_atom": -0.2}, {"order": "parallel spins", "energy_meV_per_magnetic_atom": 0}, {"order": "spins opposed in all of the Mn1–Mn2 pairs at 3.50 Å, all of the Mn1–Mn1 pairs at 5.73 Å and all at 5.74 Å", "energy_meV_per_magnetic_atom": 6.6}]}, "structure": {"cell": {"a": 5.725, "b": 5.745, "c": 6.999, "alpha": 105.99, "beta": 99.37, "gamma": 107.07}, "sites": [["La", "2i", 0.3493, 0.6896, 0.2228], ["Mn", "1a", 0, 0, 0], ["Mn", "1b", 0, 0, 0.5], ["Ge", "2i", 0.301, 0.6635, 0.7342], ["O", "2i", 0.0645, 0.6758, 0.8672], ["O", "2i", 0.0614, 0.9145, 0.2384], ["O", "2i", 0.2612, 0.3521, 0.5754], ["O", "2i", 0.3218, 0.8691, 0.5907], ["O", "2i", 0.426, 0.2585, 0.0659]], "relaxed_in": "r²SCAN+U (U = 1.7 eV on Mn)", "starting_structure": "a calculated one from the Open Quantum Materials Database"}, "ground_state": {"method": "r²SCAN+U", "program": "dft", "energy_above_hull_meV_per_atom": 0}, "notes_on_the_results": {"notes": ["By their coarse meshes of k-points, the list's energies can be several meV off.", "Spins are parallel out to 3.50 Å, and opposed in all of the Mn1–Mn1 pairs at 5.73 Å and in all of the Mn2–Mn2 pairs at 5.73 Å. The spins form alternating (100) layers, 5.3 Å apart.", "This is the lowest state found from 12 collinear starts. The list's distances and energies, per Mn, are from rougher runs with fewer k-points, on the structure relaxed from parallel spins. With the full k-points, and relaxed only where that promised a gain, this state lies 1.2 meV per Mn below parallel spins. Relaxing this order promised next to no gain, so its structure is the one to which the parallel start relaxed. The list leaves out further states, from +0.7 up.", "The electrons with a U may settle in several states, and this is the lowest that a search found in this cell."]}}